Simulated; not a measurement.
{"formula": "C2H3KS3", "space_group": "P2_1/c", "property": "Seebeck coefficient against doping and temperature", "of": {"carriers": "holes"}, "method": {"name": "Boltzmann equation at a constant relaxation time, on HSE06's bands with spin–orbit coupling, as our own script fitted them to its levels and r²SCAN's", "program": "The DFT code and BoltzTraP2 26.3.1", "known_error": "In our only tests with gaps over 1 eV in r²SCAN, on three oxides and TiCoSb, whose gaps reach 2.2 eV, it fell short of all 14 measured coefficients, typically by a third."}, "notes": ["BoltzTraP2 interpolated the bands from 176 k-points that symmetry leaves distinct, and misses further points near the edges by about 2 meV.", "Each mass is that of one parabolic band with as many holes and the same conductivity or Seebeck coefficient.", "The values without an axis are for grains of all orientations side by side. In so low a symmetry the axes are the conductivity's principal ones, which are found anew at each doping and temperature.", "While one sign of carrier conducts, the coefficient depends on how the relaxation time changes with energy, and not on its length. The second set of values has scattering in proportion to the density of states, which in doped crystals missed measurements by more, nearly always falling short, and sometimes had the wrong sign.", "Doping only moves the Fermi level in the static crystal's bands, which is crude at 10²¹ per cm³. Phonon drag and polarons are left out, and whether the crystal can be so doped or so heated isn't calculated.", "The remaining notes are on the crystal's structure and ground state.", "The gap in r²SCAN+rVV10 is typically 20 to 30% too narrow, by our tests."], "caution": "Some of these results are doubtful; see the notes after them.", "values": {"net_doping_per_cm3": [1e+18, 1e+19, 1e+20, 1e+21], "seebeck_coefficient_microvolt_per_K": {"300 K": [745, 547, 348, 145], "600 K": [772, 574, 374, 170], "900 K": [798, 600, 401, 200]}, "seebeck_coefficient_with_scattering_by_density_of_states_microvolt_per_K": {"300 K": [729, 530, 333, 140], "600 K": [782, 584, 385, 186], "900 K": [815, 616, 418, 220]}, "seebeck_coefficient_by_axis_microvolt_per_K": {"best conducting": {"300 K": [758, 560, 361, 157], "600 K": [779, 581, 382, 176], "900 K": [798, 600, 401, 199]}, "second": {"300 K": [712, 514, 314, 105], "600 K": [742, 544, 345, 138], "900 K": [778, 580, 382, 183]}, "third": {"300 K": [719, 521, 322, 116], "600 K": [757, 559, 360, 157], "900 K": [818, 620, 422, 232]}}, "conductivity_over_relaxation_time_1e18_per_ohm_m_s": {"300 K": [0.0024, 0.024, 0.23, 2.1], "600 K": [0.0015, 0.015, 0.15, 1.3], "900 K": [0.0011, 0.011, 0.11, 0.99]}, "conductivity_over_relaxation_time_by_axis_1e18_per_ohm_m_s": {"best conducting": {"300 K": [0.005, 0.05, 0.49, 4.6], "600 K": [0.0034, 0.034, 0.34, 3.1], "900 K": [0.0026, 0.026, 0.26, 2.3]}, "second": {"300 K": [0.0013, 0.012, 0.12, 0.93], "600 K": [0.00062, 0.0062, 0.06, 0.49], "900 K": [0.0004, 0.004, 0.039, 0.34]}, "third": {"300 K": [0.00086, 0.0086, 0.084, 0.68], "600 K": [0.00046, 0.0046, 0.045, 0.38], "900 K": [0.00034, 0.0034, 0.033, 0.3]}}, "fermi_level_below_the_valence_band_top_eV": {"300 K": [-0.18, -0.12, -0.06, 0.01], "600 K": [-0.4, -0.28, -0.16, -0.03], "900 K": [-0.63, -0.45, -0.27, -0.08]}, "conductivity_mass_in_electron_masses": {"300 K": [12, 12, 12, 14], "600 K": [19, 19, 19, 21], "900 K": [26, 26, 26, 28]}, "seebeck_mass_in_electron_masses": {"300 K": [7.0, 7.0, 6.9, 5.8], "600 K": [4.3, 4.3, 4.3, 3.7], "900 K": [3.5, 3.5, 3.5, 3.2]}, "highest_power_factor_over_relaxation_time_1e10_W_per_m_K2_s": {"300 K": 4.8, "600 K": 4.0, "900 K": 4.0}, "doping_at_that_power_factor_per_cm3": {"300 K": 6e+20, "600 K": 7e+20, "900 K": 1e+21}, "seebeck_coefficient_at_that_power_factor_microvolt_per_K": {"300 K": 194, "600 K": 202, "900 K": 200}, "gap_of_these_bands_eV": 3.28}, "structure": {"cell": {"a": 7.552, "b": 6.519, "c": 12.718, "beta": 91.39}, "sites": [["K", "4e", 0.0022, 0.1793, 0.1181], ["C", "4e", 0.2067, 0.1964, 0.3835], ["C", "4e", 0.4541, 0.5388, 0.1656], ["H", "4e", 0.3879, 0.0315, 0.7319], ["H", "4e", 0.4165, 0.0383, 0.5923], ["H", "4e", 0.4216, 0.7014, 0.1603], ["S", "4e", 0.0189, 0.679, 0.1285], ["S", "4e", 0.3122, 0.0096, 0.3078], ["S", "4e", 0.3205, 0.1297, 0.9548]], "relaxed_in": "r²SCAN+rVV10", "starting_structure": "a measured one from the Crystallography Open Database"}, "ground_state": {"method": "r²SCAN+rVV10", "program": "dft", "energy_above_hull_meV_per_atom": 99, "magnetic_order": "none"}, "notes_on_the_results": {"notes": ["The holes are so heavy that they may hop rather than move in bands, which the calculation assumes.", "The bands are r²SCAN's, corrected by a fit to HSE06's own levels at 35 k-points. Near the edges the fit misses a point that is left out of it by about 6 meV, on average.", "The bands have a gap of 3.28 eV, against a gap of 2.49 eV in r²SCAN with spin–orbit coupling.", "Within 0.3 eV of their top, the valence bands have maxima at the zone-boundary point k = (0.5, 0, 0) (one valley), at the zone-boundary point k = (0.5, 0, −0.5) (one valley, 0.02 eV lower) and at Γ (one valley, 0.19 eV lower). Here k is in the reciprocal axes of the conventional cell. Near the valence band's top the fit misses one of HSE06's own levels by 31 meV, so a valley there may be only the fit's, and the holes' masses and coefficients may be well off. Valleys with a barrier of under 15 meV between them count as one.", "The highest power factor is sought among the dopings of 10¹⁷ to 10²¹ per cm³ that give the coefficient the carriers' own sign, and leave the Fermi level within 0.5 eV of the gap. At 900 K it is still rising at one of those limits."]}, "run_times": {"this_property": ["r²SCAN single point (36 atoms, 18 k-points): 18 s on 4 vCPUs (AMD EPYC).", "r²SCAN single point (36 atoms, 64 k-points): 14 s on 16 vCPUs (AMD EPYC).", "r²SCAN single point with band energies, 2 runs (36 atoms, 18 k-points): 16 s (bands at 34 k-points) and 21 s (bands at 57 k-points) on 16 vCPUs (AMD EPYC).", "r²SCAN+SOC single point with band energies, 7 runs (36 atoms, 18 k-points): from 11 s (bands at 7 k-points) to 61 s (bands at 72 k-points) on 16 vCPUs, summing to 4.1 min.", "Gaussian-process model of a hybrid's correction to the bands, 3 runs: 2 s each on 4 vCPUs (AMD EPYC), summing to 6 s.", "HSE06+SOC single point with band energies, 3 runs (36 atoms, 8 k-points, light settings): from 2.8 min (bands at 9 k-points) to 4.5 min (bands at 12 k-points) on 32 vCPUs (Intel Xeon), summing to 10 min.", "BoltzTraP2, band interpolation and Boltzmann transport (36 atoms, 20 bands, 176 irreducible k-points): 6 s on 4 vCPUs (AMD EPYC).", "BoltzTraP2, band interpolation and search for valleys (36 atoms, 20 bands, 176 irreducible k-points): 3 s on 4 vCPUs (AMD EPYC).", "Together these used 6.9 vCPU-hours."]}}